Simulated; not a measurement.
{"formula": "VW2Ir3", "space_group": "Pmmm", "property": "Bader charges", "method": {"name": "r²SCAN, with Bader's analysis of the density", "program": "our DFT code", "known_error": "In our tests on over 100 crystals, our DFT code's and VASP's mean charges of an element differed by 0.01 e in the median, and by about 0.3 e at most, in perchlorates, where our DFT code's match a calculation with all the electrons."}, "notes": ["Sites are numbered by element in the order of the structure's list, and are given only where an element's atoms differ by 0.05 e or more.", "A Bader charge is not an oxidation state: in a salt it's usually smaller, and in an alloy it also counts how the atoms share the space.", "Our own script averages the atoms' charges, and gives any maximum of the density on a bond between two like atoms of a non-metal or metalloid to those atoms.", "Electrons between the atoms, as in an electride, count as an atom's unless the density has a maximum there.", "The values leave out spin–orbit coupling."], "values": {"mean_charges_e": {"V": 1.16, "W": 0.9, "Ir": -0.99}, "charges_of_unlike_sites_e": {"Ir1": -0.92, "Ir2": -1.02}, "mean_basin_volumes_Å3": {"V": 9.3, "W": 13.1, "Ir": 17.2}}, "structure": {"cell": {"a": 2.754, "b": 3.842, "c": 8.225}, "sites": [["V", "1a", 0, 0, 0], ["W", "2q", 0, 0, 0.329], ["Ir", "1h", 0.5, 0.5, 0.5], ["Ir", "2t", 0.5, 0.5, 0.1634]], "relaxed_in": "r²SCAN", "starting_structure": "a calculated one from the Alexandria database"}, "ground_state": {"method": "r²SCAN", "program": "our DFT code", "energy_above_hull_meV_per_atom": 25, "magnetic_order": "none"}, "run_times": {"this_property": ["Our DFT code, r²SCAN single point with Bader charges (6 atoms, 990 k-points): 28 s on 4 vCPUs (AMD EPYC)."]}}